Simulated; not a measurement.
{"formula": "Y2RuGaC", "space_group": "P4/mmm", "property": "plasma frequency and Fermi velocity", "method": {"name": "r²SCAN", "program": "The DFT code and BoltzTraP2 26.3.1", "known_error": "In our tests on 28 metals, its plasma frequencies missed the measured ones by 13% in the median and were mostly too high, most of all in the magnets Fe and FeSn, at 1.7 and 2.6 times the measured."}, "notes": ["BoltzTraP2 interpolated the bands from 504 irreducible k-points. The sums over the Fermi surface are at 300 K, without spin–orbit coupling. The plasma frequency is Drude's, unscreened. All electrons are taken to have one mean free path λ, which isn't calculated. Correlations that make electrons heavier are left out."], "values": {"plasma_frequency_eV": 4.41, "rms_fermi_velocity_1e5_m_per_s": 5.19, "resistivity_times_mean_free_path_1e-16_ohm_m2": 14.1, "lowest_plasma_frequency_eV": 4.01, "highest_plasma_frequency_eV": 5.13, "resistivity_times_mean_free_path_along_best_axis_1e-16_ohm_m2": 10.8, "resistivity_times_mean_free_path_along_worst_axis_1e-16_ohm_m2": 16.5}, "structure": {"cell": {"a": 4.938, "c": 3.886}, "sites": [["Y", "2e", 0, 0.5, 0.5], ["Ru", "1a", 0, 0, 0], ["Ga", "1c", 0.5, 0.5, 0], ["C", "1b", 0, 0, 0.5]], "relaxed_in": "r²SCAN", "starting_structure": "a calculated one from the Alexandria database"}, "ground_state": {"method": "r²SCAN", "program": "dft", "energy_above_hull_meV_per_atom": 59, "magnetic_order": "none"}, "notes_on_the_results": {"notes": ["The plasma frequency is 4.01 eV in the ab plane and 5.13 along c, with a root mean square of 4.41. On their own k-mesh, these sums have 0.53 states per eV and atom at the Fermi level.", "The resistivity times λ is 16.5 × 10⁻¹⁶ Ω m² in the ab plane and 10.8 along c, with a harmonic mean of 14.1."]}, "run_times": {"this_property": ["r²SCAN single point with band energies, 4 runs (5 atoms, 448 k-points): from 10 s (bands at 90 k-points) to 16 s (bands at 320 k-points) on 4 vCPUs (AMD EPYC), summing to 50 s.", "r²SCAN single point with band energies (5 atoms, 448 k-points, bands at 504 k-points): 6 s on 16 vCPUs (AMD EPYC).", "BoltzTraP2, band interpolation and Boltzmann transport, 3 runs (5 atoms, 4 bands): from 7 s (90 irreducible k-points) to 7 s (504 irreducible k-points) on 4 vCPUs (Intel Xeon), summing to 21 s.", "Together these used 6.3 vCPU-minutes."]}}